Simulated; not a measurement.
{"series": "Ir(EtCp)(cod)* → Ir(cyclo[CCH2CH2CHCHCH2CH2CH])(EtCp)* + H* (EtCp is ethylcyclopentadienyl, C7H9) (cod is 1,5-cyclooctadiene, C8H12) on Ir(211)", "what_changes": "the layer that covers the face", "about": "These values are gathered from the members' own records, and the series may have further members that aren't given here. A pair of members is compared in the methods that have both. The methods disagree on it if two put it in opposite orders, each by more than any stated margin, and it's otherwise too close to tell if one is within that margin. Signs are counted likewise. A percentage is null where the mean size is within the margin. Agreement between methods doesn't show that they're right.", "quantities": [{"quantity": "the top above the free molecule, in eV", "methods_and_checks": ["Plane-wave PAW DFT. rev-vdW-DF2 made the structures and vibrations, from starts that learned potentials proposed, and r²SCAN+rVV10, optB88-vdW and RPBE are single points on those structures. optB88-vdW is close kin to rev-vdW-DF2, so their agreement shows little. RPBE has no dispersion, so it binds large fragments too weakly, to the slab and to each other. A star marks what is adsorbed. Energies are electronic, with no zero-point energy unless they say so. PET-MAD ran with D3 dispersion. A covered cell keeps its whole layer, and no barrier to getting through that is counted. Against 15 barriers of small molecules on Ru, Rh, Ir and NiAl, derived from measurements (three are those of functionals that match molecular beams, one of them RPBE), the mean absolute error was 0.41 eV (46% of the mean size) in rev-vdW-DF2, 0.50 (55%) in r²SCAN+rVV10, 0.35 (39%) in optB88-vdW and 0.16 (18%) in RPBE. On average rev-vdW-DF2 put the 7 from the gas 0.56 eV (77%) too low, the 5 splittings on the surface 0.29 eV (31%) too low and the 3 recombinations 0.28 eV (22%) too high. In rev-vdW-DF2, 29 differences between them of over 0.2 eV (0.87 on average) were 58% off, and 86% had the right sign. So rev-vdW-DF2 missed our pass mark (0.2 eV and 25%, with differences under 50% off and 85% right in sign). RPBE met it. Trends between faces are barely tested. No measured case had a halogen, a precursor or a large ligand, or was on Mo or a silicide. That check is of clean faces. Among spectators only two values were checked, water's binding among O on Ru and CO's barrier to burning among O on Rh (with 0.44 of a layer, against the measured 0.5), and the mean absolute error was 0.18 eV (20% of the mean size) in rev-vdW-DF2, 0.33 (37%) in r²SCAN+rVV10, 0.18 (21%) in optB88-vdW and 0.27 (30%) in RPBE. These are too few for a pass."], "members": [{"member": "none", "rev-vdW-DF2": -4.09, "r²SCAN+rVV10": -4.87, "optB88-vdW": -3.86, "RPBE": -0.7}, {"member": "(EtCp)*, 2 in the cell, or 1.1 a nm² (EtCp is ethylcyclopentadienyl, C7H9)", "note": "Its own record lists doubts. ", "rev-vdW-DF2": -2.87, "r²SCAN+rVV10": -3.69, "optB88-vdW": -2.7, "RPBE": 1.51}, {"member": "H*, 10 in the cell, or 5.5 a nm²", "note": "Its own record lists doubts.", "rev-vdW-DF2": -2.29, "r²SCAN+rVV10": -3.06, "optB88-vdW": -2.0, "RPBE": 1.56}, {"member": "CO*, 14 in the cell, or 7.7 a nm²", "note": "Its own record lists doubts.", "rev-vdW-DF2": -0.05, "r²SCAN+rVV10": -0.64, "optB88-vdW": -0.26, "RPBE": 3.69}, {"member": "NH*, 14 in the cell, or 7.7 a nm²", "note": "Its own record lists doubts.", "rev-vdW-DF2": -0.07, "r²SCAN+rVV10": -0.48, "optB88-vdW": -0.3, "RPBE": 2.03}, {"member": "O*, 14 in the cell, or 7.7 a nm²", "note": "Its own record lists doubts.", "rev-vdW-DF2": -0.24, "r²SCAN+rVV10": -0.84, "optB88-vdW": -0.35, "RPBE": 2.4}], "agreement": {"margin": 0.05, "all methods but RPBE": {"on_each_member's_sign": {"agree": 5, "disagree": 0, "too_close_to_tell": 1}, "on_each_pair's_order": {"agree": 13, "disagree": 0, "too_close_to_tell": 2}}, "all methods": {"on_each_member's_sign": {"agree": 1, "disagree": 5}, "on_each_pair's_order": {"agree": 12, "disagree": 2, "too_close_to_tell": 1}}, "r²SCAN+rVV10 against rev-vdW-DF2": {"on_each_member's_sign": {"agree": 5, "disagree": 0, "too_close_to_tell": 1}, "on_each_pair's_order": {"agree": 14, "disagree": 0, "too_close_to_tell": 1}, "mean_difference": -0.662, "mean_absolute_difference_as_percent_of_the_mean_size": 41.3, "mean_absolute_difference_in_changes_between_members_as_percent_of_their_mean_size": 9.1}, "optB88-vdW against rev-vdW-DF2": {"on_each_member's_sign": {"agree": 5, "disagree": 0, "too_close_to_tell": 1}, "on_each_pair's_order": {"agree": 13, "disagree": 0, "too_close_to_tell": 2}, "mean_difference": 0.0233, "mean_absolute_difference_as_percent_of_the_mean_size": 12.9, "mean_absolute_difference_in_changes_between_members_as_percent_of_their_mean_size": 13.7}, "RPBE against rev-vdW-DF2": {"on_each_member's_sign": {"agree": 1, "disagree": 4, "too_close_to_tell": 1}, "on_each_pair's_order": {"agree": 12, "disagree": 1, "too_close_to_tell": 2}, "mean_difference": 3.35, "mean_absolute_difference_as_percent_of_the_mean_size": 209.2, "mean_absolute_difference_in_changes_between_members_as_percent_of_their_mean_size": 50.2}}}]}